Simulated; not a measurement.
{"formula": "Co3Ru", "space_group": "P-6m2", "property": "phonon-limited electrical resistivity", "method": {"name": "Harmonic phonons and their coupling to each spin's electrons by linear response in PBEsol, without spin–orbit coupling, and then the Boltzmann equation with the spins held in the ground state's order, whose result our own script scales to the converged plasma energies", "program": "dft", "known_error": "It leaves out magnons and disorder of the spins, and in our tests it gave 0.24 to 0.79 times the measured resistivities of seven magnets that are ordered at 300 K, and Fe's current a polarisation of 21%, against 77% measured in a film (arXiv:2412.20531)."}, "notes": ["The resistivity is the ordered model's. Scattering by disorder is left out, and can far outweigh the phonons', so the disordered alloy's may be many times higher.", "The mesh of phonons stands for a supercell 13 Å wide.", "The resistivity that is given without an axis is the inverse of the conductivity's mean over directions, any mean free path is a mean too, and each plasma energy a root mean square.", "Magnons and disorder of the spins are left out. They add to the resistivity and mix the two spins' currents, the more so the nearer the ordering temperature is, which isn't calculated here.", "A magnet's phonons are interpolated plainly, with no correction from the mesh for the Fermi surface, which can put λ a fifth or more off.", "These numbers are for spins that are held in order, which can itself make directions differ. If the real crystal orders only below 300 K, or not at all, then at 300 K its current isn't polarised, and any disordered moments may scatter more than the phonons do.", "It's in PBEsol since the DFT code's linear response in r²SCAN doesn't take magnets.", "The remaining notes are on the crystal's structure and ground state.", "r²SCAN puts the magnetic metals Cr, Fe and Co too low in energy beside many of their compounds, so one that has been made can seem unstable, most of all where that element is among its competing phases.", "r²SCAN can give a metal moments that are too large, or that the real one lacks, and can choose the wrong order."], "caution": "Some of these results are doubtful; see the notes after them.", "values": {"resistivity_300K_microohm_cm": 16, "resistivity_by_axis_300K_microohm_cm": {"a": 12, "c": 50}, "current_weighted_mean_free_path_300K_nm": 5.1, "size_of_the_currents_spin_polarisation_percent": 0, "carriers_by_spin": {"each": {"plasma_energy_eV": 3.7, "states_at_fermi_level_per_eV_per_atom": 0.45, "electron_phonon_coupling_lambda": 0.4, "transport_electron_phonon_coupling": 0.43}}}, "structure": {"cell": {"a": 2.574, "c": 8.062}, "sites": [["Co", "1a", 0, 0, 0], ["Co", "2h", "1/3", "2/3", 0.2428], ["Ru", "1b", 0, 0, 0.5]], "relaxed_in": "r²SCAN", "starting_structure": "an ordered model of a disordered alloy, made by putting other elements into a structure from the Materials Project or the Crystallography Open Database and relaxing it with the learned potential PET-OMat"}, "ground_state": {"method": "r²SCAN", "program": "dft", "energy_above_hull_meV_per_atom": 150, "magnetic_order": "antiferromagnetic"}, "notes_on_the_results": {"notes": ["The values aren't for the structure given, but for the one to which it relaxes again in PBEsol, where its volume is 2.7% smaller. The moments within its atoms' spheres are 21% smaller than the ground state's.", "The two spins conduct alike along every direction, so the current isn't polarised.", "Any mean free path isn't scaled to the converged plasma energies, and its convergence wasn't checked. With an eighth of the points on the mesh for the Fermi surface, the resistivity differs by up to 3%. For any spin that carries much of the current, the full mesh's density of states is within 3% of the converged one. The phonons' own mesh wasn't refined. The phonons were calculated directly at none of the wavevectors that would double the magnetic cell, so an instability there could be missed.", "The remaining notes are on the crystal's structure and ground state.", "Another structure of this formula, one built by analogy with a form of RuIr₃, in space group I4/mmm, lies 11 meV per atom below the crystal."]}, "run_times": {"this_property": ["PBEsol single point, 2 runs (8 atoms, spin-polarised): 10 s (162 k-points) and 29 s (1,444 k-points) on 4 vCPUs (AMD EPYC).", "PBEsol relaxation (8 atoms, 588 k-points, spin-polarised, 5 steps): 19 s on 4 vCPUs (AMD EPYC).", "PBEsol DFPT electron–phonon coupling with its ground state and Boltzmann resistivity (8 atoms, 675 k-points, 25-point q-mesh, 12,800-point fine k- and q-mesh, spin-polarised): 1.7 h on 60 vCPUs (Intel Xeon).", "Together these used 105 vCPU-hours."]}}